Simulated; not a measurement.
{"formula": "La2CuSbS5", "space_group": "Cmc2_1", "property": "relaxed structure and formation energy", "method": {"name": "r²SCAN", "program": "dft", "known_error": "On compounds other than oxides and halides in our tests, it missed measured formation enthalpies by 0.06 eV per atom and volumes by 1.6% on average. Its competing phases and elements may have used any of our builds. Put on one zero, their energies agreed within 0.13 meV per atom in nine of ten, but about one magnetic run in fifty ended in another state."}, "notes": ["A learned potential took the relaxation's first steps, and DFT finished it. No distortion of lower symmetry was looked for, except any that an order of spins or orbitals brings, so the crystal may be unstable against one.", "The values with spin–orbit coupling rest on a further run, with no atom moved. All the others leave it out.", "The hull is built from a list of measured and predicted phases of these elements, in the same method. Most of those were relaxed by a learned potential and then loosely by DFT, which in a few left the potential's cell as it was.", "In our tests the cohesive energies of 22 transition metals missed by 0.4 eV per atom on average, and a compound carries its elements' errors in proportion.", "A label such as La1 counts that element's sites, in the structure's order.", "r²SCAN puts Cu's and Ag's filled d levels too high, so such a compound's gap is typically 0.6 to 1.1 eV too narrow, and can close."], "values": {"formation_energy_eV_per_atom": -1.451, "energy_above_hull_meV_per_atom": 92, "cohesive_energy_eV_per_atom": 4.68, "band_gap_eV": 0.77, "gap_is_direct": false, "least_direct_gap_eV": 0.88, "density_g_per_cm3": 4.89, "volume_Å3_per_atom": 23.5, "magnetic_order": "none", "formation_energy_with_spin_orbit_eV_per_atom": -1.448, "band_gap_with_spin_orbit_eV": 0.73, "least_direct_gap_with_spin_orbit_eV": 0.85, "dimensions_of_bonding": 3, "is_polar": true, "nearest_neighbours_Å": {"Cu–S": 2.28, "Sb–S": 2.58, "La–S": 2.92}, "neighbours": {"La1": "8 S at 2.92 to 3.33 Å and 2 Cu at 3.19 Å", "La2": "8 S at 3.01 to 3.20 Å and 1 Cu at 3.18 Å", "Cu": "4 S (1 at 2.28, 2 at 2.30 and 1 at 2.48 Å) and 3 La (1 at 3.18 and 2 at 3.19 Å) [CuS₄, with angles of 88, 106, 117 and 124°]", "Sb": "5 S at 2.58 to 2.76 Å [distorted SbS₅ trigonal bipyramid]", "S1": "2 Sb at 2.58 Å (104° apart) and 2 La at 2.92 and 3.20 Å", "S2": "1 Cu at 2.48 Å, 1 Sb at 2.76 Å and 3 La (2 at 2.92 and 1 at 3.07 Å)", "S3": "2 Cu at 2.30 Å (124° apart), 1 Sb at 2.70 Å and 3 La (2 at 3.01 and 1 at 3.33 Å)", "S4": "1 Cu at 2.28 Å and 4 La (2 at 3.01 and 2 at 3.07 Å)", "S5": "1 Sb at 2.67 Å and 4 La (2 at 3.04 and 2 at 3.15 Å)"}, "shortest_distances_of_other_pairs_Å": {"Cu–Sb": 3.76}, "lowest_mixture_of_other_formulas": [{"formula": "La2S3", "space_group": "Pnma", "share_of_atoms": 0.514, "formation_energy_eV_per_atom": -2.517, "structure_is_from": "the Materials Project"}, {"formula": "Cu9Sb4S12", "space_group": "R3", "share_of_atoms": 0.309, "formation_energy_eV_per_atom": -0.347, "structure_is_by_analogy": true}, {"formula": "LaSb3S6", "space_group": "P2_1/m", "share_of_atoms": 0.165, "formation_energy_eV_per_atom": -0.859, "structure_is_from": "OQMD"}, {"formula": "Sb", "share_of_atoms": 0.012}], "energy_above_that_mixture_meV_per_atom": 92}, "measured": ["Measured on La2CuSbS5 (Ima2): band gap 2.06 eV."], "structure": {"cell": {"a": 4.065, "b": 17.515, "c": 11.884}, "sites": [["La", "4a", 0, 0.119, 0], ["La", "4a", 0, 0.1237, 0.3713], ["Cu", "4a", 0, 0.2479, 0.5665], ["Sb", "4a", 0, 0.4072, 0.2033], ["S", "4a", 0, 0.0317, 0.6041], ["S", "4a", 0, 0.2988, 0.3719], ["S", "4a", 0, 0.3083, 0.0291], ["S", "4a", 0, 0.3518, 0.6816], ["S", "4a", 0, 0.495, 0.3867]], "relaxed_in": "r²SCAN", "before_relaxation": {"source": "a calculated one from the Alexandria database", "space_group": "Cmc2_1", "cell": {"a": 4.078, "b": 17.551, "c": 11.885}, "sites": [["La", "4a", 0, 0.1177, 0], ["La", "4a", 0, 0.1247, 0.3726], ["Cu", "4a", 0, 0.25, 0.5672], ["Sb", "4a", 0, 0.4073, 0.2032], ["S", "4a", 0, 0.0341, 0.5978], ["S", "4a", 0, 0.3005, 0.3706], ["S", "4a", 0, 0.3067, 0.0284], ["S", "4a", 0, 0.3544, 0.6819], ["S", "4a", 0, 0.4955, 0.3868]]}}, "notes_on_the_results": {"notes": ["Through its 8 S, La1 shares faces with 3 La and 2 Cu, edges with 3 La and 2 Sb, and corners with 4 La and 3 Sb. Through its 8 S, La2 shares faces with 3 La and 1 Cu, edges with 3 La and 2 Sb, and corners with 4 La, 4 Cu and 3 Sb. Through its 4 S, Cu shares faces with 3 La, and corners with 4 La, 2 Cu (Cu–S–Cu 124°) and 3 Sb. Through its 5 S, Sb shares edges with 4 La, and corners with 6 La, 3 Cu and 2 Sb (Sb–S–Sb 104°).", "The formation energy is relative to double hcp La, fcc Cu, rhombohedral Sb and orthorhombic S₈.", "Another structure of this formula, one from the Materials Project in space group Ima2, lies 90 meV per atom below the crystal. That structure has a formation energy of −1.541 eV per atom and 21.7 Å³ per atom, and is listed with 18 atoms in its primitive cell. On its own mesh of k-points, that structure's gap is 1.8 eV in r²SCAN. The Materials Project or the COD lists a sample in that space group.", "No moments survive from a start with parallel spins.", "The band gap is indirect, from a point near k = (0.36, 1, 0) to a point near k = (0.45, 0, 0). At their nearest, the two edges' k-points lie 0.29 Å⁻¹ apart. The least direct gap lies at a point near k = (0.52, 0, 0). Here k is in the reciprocal axes of the conventional cell."]}, "run_times": {"relaxation_and_ground_state": ["The learned potential PET-MAD, first guess at the structure, which DFT may not use (18 atoms): 11 s on 4 vCPUs (AMD EPYC).", "r²SCAN single point, 3 runs (18 atoms): from 23 s (48 k-points) to 48 s (120 k-points) on 4 vCPUs (AMD EPYC), summing to 1.8 min.", "r²SCAN single point (18 atoms, 160 k-points): 19 s on 16 vCPUs (AMD EPYC).", "r²SCAN relaxation (18 atoms, 81 k-points, 7 steps): 28 s on 16 vCPUs (AMD EPYC).", "r²SCAN single point with band energies, 2 runs (18 atoms, 81 k-points): 17 s (bands at 37 k-points) and 27 s (bands at 87 k-points) on 16 vCPUs (AMD EPYC).", "r²SCAN single point with band energies (18 atoms, 81 k-points, bands at 7 k-points): 31 s on 4 vCPUs (AMD EPYC).", "r²SCAN+SOC single point with band energies (18 atoms, 48 k-points, bands at 14 k-points): 47 s on 16 vCPUs (AMD EPYC).", "Together these used 47 vCPU-minutes."]}}